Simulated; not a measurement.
{"series": "A free film of a compound in the phase wurtzite (P6₃mc) with (0001) faces, 6 layers of cations thick, in a 2×2 cell, at its crystal's own lattice, with 2 × (Cl⁻ added on the polarisation's positive face and H⁺ added on its negative one) in the cell", "what_changes": "the compound", "about": "These values are gathered from the members' own records, and the series may have further members that aren't given here. A pair of members is compared in the methods that have both. The methods disagree on it if two put it in opposite orders, each by more than any stated margin, and it's otherwise too close to tell if one is within that margin. Signs are counted likewise. A percentage is null where the mean size is within the margin. Agreement between methods doesn't show that they're right.", "quantities": [{"quantity": "the film's energy over the compound's usual crystal, against free HCl at 0 K, in meV per cation", "methods_and_checks": ["Single points, in VASP unless another code is named, on r²SCAN+rVV10 structures that the learned potential PET-MAD searched, at 0 K with static nuclei. One-shot HSE06 is HSE06's energy and levels on r²SCAN+rVV10's orbitals, without self-consistency. It hasn't been checked against measurements. A search with twice the effort, from another seed, found a lower form, by over 0.02 J/m², in 3 of 34 films with an ending or moved ions that keep their phase. The largest gain was 0.09 J/m², or 8% of their mean surface energy. The records give the forms so found, but a film with no such start may have missed as much."], "members": [{"member": "AlN", "note": "Its faces have over 11 μC/cm² of uncancelled charge. The bare film that its change counts from is only metastable, 0.69 J/m² over one that has left the phase, in r²SCAN+rVV10.", "r²SCAN+rVV10": 179.0, "r²SCAN": 159.7, "PBEsol": 155.5, "LDA": 147.0, "one-shot HSE06": 155.6, "HSE06": 154.7}, {"member": "GaN", "note": "Its faces have over 11 μC/cm² of uncancelled charge. The gap of the film is closed in r²SCAN+rVV10, so electrons may have moved between its faces or into empty states. Its k-mesh is then too coarse, so its energies and the vacuum's step are unsure, and no band edge is given.", "r²SCAN+rVV10": 170.3, "r²SCAN": 145.0, "PBEsol": 135.0, "LDA": 136.1}, {"member": "ZnO", "note": "The bare film that its change counts from is only metastable, 0.14 J/m² over one that has left the phase, in r²SCAN+rVV10.", "r²SCAN+rVV10": 47.5, "r²SCAN": 27.7, "PBEsol": 19.8, "LDA": 26.3, "one-shot HSE06": 13.8}], "agreement": {"margin": 3.0, "all methods": {"on_each_member's_sign": {"agree": 3, "disagree": 0}, "on_each_pair's_order": {"agree": 3, "disagree": 0}}, "r²SCAN against r²SCAN+rVV10": {"on_each_member's_sign": {"agree": 3, "disagree": 0}, "on_each_pair's_order": {"agree": 3, "disagree": 0}, "mean_difference": -21.5, "mean_absolute_difference_as_percent_of_the_mean_size": 16.2, "mean_absolute_difference_in_changes_between_members_as_percent_of_their_mean_size": 4.6}, "PBEsol against r²SCAN+rVV10": {"on_each_member's_sign": {"agree": 3, "disagree": 0}, "on_each_pair's_order": {"agree": 3, "disagree": 0}, "mean_difference": -28.8, "mean_absolute_difference_as_percent_of_the_mean_size": 21.8, "mean_absolute_difference_in_changes_between_members_as_percent_of_their_mean_size": 9.0}, "LDA against r²SCAN+rVV10": {"on_each_member's_sign": {"agree": 3, "disagree": 0}, "on_each_pair's_order": {"agree": 3, "disagree": 0}, "mean_difference": -29.1, "mean_absolute_difference_as_percent_of_the_mean_size": 22.0, "mean_absolute_difference_in_changes_between_members_as_percent_of_their_mean_size": 9.9}, "one-shot HSE06 against r²SCAN+rVV10": {"on_each_member's_sign": {"agree": 2, "disagree": 0}, "on_each_pair's_order": {"agree": 1, "disagree": 0}, "mean_difference": -28.6, "mean_absolute_difference_as_percent_of_the_mean_size": 25.2, "mean_absolute_difference_in_changes_between_members_as_percent_of_their_mean_size": 7.8}}}, {"quantity": "the film's gap, in eV", "methods_and_checks": ["Single points, in VASP unless another code is named, on r²SCAN+rVV10 structures that the learned potential PET-MAD searched, at 0 K with static nuclei. One-shot HSE06 is HSE06's energy and levels on r²SCAN+rVV10's orbitals, without self-consistency. The crystals' ionisation energies in HSE06, one-shot or self-consistent, against 9 from photoemission on oxides and GaN: 7% off on average (our mark is 10%), and 3 are too large in size; the changes between them are 71% off (mark 50%), and 24 of 27 go the right way. This missed our marks. A search with twice the effort, from another seed, found a lower form, by over 0.02 J/m², in 3 of 34 films with an ending or moved ions that keep their phase. The largest gain was 0.09 J/m², or 8% of their mean surface energy. The records give the forms so found, but a film with no such start may have missed as much. With hydrogen on the faces, the levels depend on which of several nearly tied arrangements is lowest. In 33 of our first 94 watered films with several forms, those within 0.1 eV of each other differed by over 0.5 eV in the vacuum's step, and by up to 1.9 eV, or 30% of an ionisation energy. One-shot gaps are wider than self-consistent ones by 10% in TiO2, 32% in CeO2, and within 5% of them in our other compounds that had both."], "members": [{"member": "AlN", "note": "Its faces have over 11 μC/cm² of uncancelled charge. The bare film that its change counts from is only metastable, 0.69 J/m² over one that has left the phase, in r²SCAN+rVV10.", "r²SCAN+rVV10": 0.74, "one-shot HSE06": 1.47, "HSE06": 1.41}, {"member": "GaN", "note": "Its faces have over 11 μC/cm² of uncancelled charge. The gap of the film is closed in r²SCAN+rVV10, so electrons may have moved between its faces or into empty states. Its k-mesh is then too coarse, so its energies and the vacuum's step are unsure, and no band edge is given."}, {"member": "ZnO", "note": "The bare film that its change counts from is only metastable, 0.14 J/m² over one that has left the phase, in r²SCAN+rVV10.", "r²SCAN+rVV10": 1.34, "one-shot HSE06": 2.39}], "agreement": {"margin": 0.05, "all methods": {"on_each_member's_sign": {"agree": 2, "disagree": 0}, "on_each_pair's_order": {"agree": 1, "disagree": 0}}, "one-shot HSE06 against r²SCAN+rVV10": {"on_each_member's_sign": {"agree": 2, "disagree": 0}, "on_each_pair's_order": {"agree": 1, "disagree": 0}, "mean_difference": 0.89, "mean_absolute_difference_as_percent_of_the_mean_size": 85.6, "mean_absolute_difference_in_changes_between_members_as_percent_of_their_mean_size": 53.3}}}, {"quantity": "the energy of the change from the bare film, against free HCl at 0 K, in eV for each pair of charges", "methods_and_checks": ["Single points, in VASP unless another code is named, on r²SCAN+rVV10 structures that the learned potential PET-MAD searched, at 0 K with static nuclei. One-shot HSE06 is HSE06's energy and levels on r²SCAN+rVV10's orbitals, without self-consistency. It hasn't been checked against measurements. A search with twice the effort, from another seed, found a lower form, by over 0.02 J/m², in 3 of 34 films with an ending or moved ions that keep their phase. The largest gain was 0.09 J/m², or 8% of their mean surface energy. The records give the forms so found, but a film with no such start may have missed as much."], "members": [{"member": "AlN", "note": "Its faces have over 11 μC/cm² of uncancelled charge. The bare film that its change counts from is only metastable, 0.69 J/m² over one that has left the phase, in r²SCAN+rVV10.", "r²SCAN+rVV10": -6.178, "r²SCAN": -6.052, "PBEsol": -5.646, "LDA": -5.955}, {"member": "GaN", "note": "Its faces have over 11 μC/cm² of uncancelled charge. The gap of the film is closed in r²SCAN+rVV10, so electrons may have moved between its faces or into empty states. Its k-mesh is then too coarse, so its energies and the vacuum's step are unsure, and no band edge is given.", "r²SCAN+rVV10": -5.645, "r²SCAN": -5.489, "PBEsol": -5.143, "LDA": -5.433}, {"member": "ZnO", "note": "The bare film that its change counts from is only metastable, 0.14 J/m² over one that has left the phase, in r²SCAN+rVV10.", "r²SCAN+rVV10": -3.924, "r²SCAN": -3.845, "PBEsol": -3.499, "LDA": -3.437}], "agreement": {"margin": 0.03, "all methods": {"on_each_member's_sign": {"agree": 3, "disagree": 0}, "on_each_pair's_order": {"agree": 3, "disagree": 0}}, "r²SCAN against r²SCAN+rVV10": {"on_each_member's_sign": {"agree": 3, "disagree": 0}, "on_each_pair's_order": {"agree": 3, "disagree": 0}, "mean_difference": 0.12, "mean_absolute_difference_as_percent_of_the_mean_size": 2.3, "mean_absolute_difference_in_changes_between_members_as_percent_of_their_mean_size": 3.4}, "PBEsol against r²SCAN+rVV10": {"on_each_member's_sign": {"agree": 3, "disagree": 0}, "on_each_pair's_order": {"agree": 3, "disagree": 0}, "mean_difference": 0.486, "mean_absolute_difference_as_percent_of_the_mean_size": 9.3, "mean_absolute_difference_in_changes_between_members_as_percent_of_their_mean_size": 4.7}, "LDA against r²SCAN+rVV10": {"on_each_member's_sign": {"agree": 3, "disagree": 0}, "on_each_pair's_order": {"agree": 3, "disagree": 0}, "mean_difference": 0.307, "mean_absolute_difference_as_percent_of_the_mean_size": 5.9, "mean_absolute_difference_in_changes_between_members_as_percent_of_their_mean_size": 12.2}}}, {"quantity": "the vacuum's level beside the polarisation's negative face, over that beside its positive one, in eV", "methods_and_checks": ["Single points, in VASP unless another code is named, on r²SCAN+rVV10 structures that the learned potential PET-MAD searched, at 0 K with static nuclei. One-shot HSE06 is HSE06's energy and levels on r²SCAN+rVV10's orbitals, without self-consistency. It hasn't been checked against measurements. A search with twice the effort, from another seed, found a lower form, by over 0.02 J/m², in 3 of 34 films with an ending or moved ions that keep their phase. The largest gain was 0.09 J/m², or 8% of their mean surface energy. The records give the forms so found, but a film with no such start may have missed as much. With hydrogen on the faces, the levels depend on which of several nearly tied arrangements is lowest. In 33 of our first 94 watered films with several forms, those within 0.1 eV of each other differed by over 0.5 eV in the vacuum's step, and by up to 1.9 eV, or 30% of an ionisation energy."], "members": [{"member": "AlN", "note": "Its faces have over 11 μC/cm² of uncancelled charge. The bare film that its change counts from is only metastable, 0.69 J/m² over one that has left the phase, in r²SCAN+rVV10.", "r²SCAN+rVV10": 1.12, "r²SCAN": 1.11, "PBEsol": 0.81, "LDA": 0.88}, {"member": "GaN", "note": "Its faces have over 11 μC/cm² of uncancelled charge. The gap of the film is closed in r²SCAN+rVV10, so electrons may have moved between its faces or into empty states. Its k-mesh is then too coarse, so its energies and the vacuum's step are unsure, and no band edge is given.", "r²SCAN+rVV10": 1.21, "r²SCAN": 1.21, "PBEsol": 0.96, "LDA": 1.01}, {"member": "ZnO", "note": "The bare film that its change counts from is only metastable, 0.14 J/m² over one that has left the phase, in r²SCAN+rVV10.", "r²SCAN+rVV10": -2.43, "r²SCAN": -2.45, "PBEsol": -2.35, "LDA": -2.33}], "agreement": {"margin": 0.05, "all methods": {"on_each_member's_sign": {"agree": 3, "disagree": 0}, "on_each_pair's_order": {"agree": 3, "disagree": 0}}, "r²SCAN against r²SCAN+rVV10": {"on_each_member's_sign": {"agree": 3, "disagree": 0}, "on_each_pair's_order": {"agree": 3, "disagree": 0}, "mean_difference": -0.01, "mean_absolute_difference_as_percent_of_the_mean_size": 0.6, "mean_absolute_difference_in_changes_between_members_as_percent_of_their_mean_size": 0.5}, "PBEsol against r²SCAN+rVV10": {"on_each_member's_sign": {"agree": 3, "disagree": 0}, "on_each_pair's_order": {"agree": 3, "disagree": 0}, "mean_difference": -0.16, "mean_absolute_difference_as_percent_of_the_mean_size": 13.4, "mean_absolute_difference_in_changes_between_members_as_percent_of_their_mean_size": 10.7}, "LDA against r²SCAN+rVV10": {"on_each_member's_sign": {"agree": 3, "disagree": 0}, "on_each_pair's_order": {"agree": 3, "disagree": 0}, "mean_difference": -0.113, "mean_absolute_difference_as_percent_of_the_mean_size": 11.3, "mean_absolute_difference_in_changes_between_members_as_percent_of_their_mean_size": 9.3}}}, {"quantity": "the polar shift in the film's middle, as a percentage of the crystal's", "methods_and_checks": ["Single points, in VASP unless another code is named, on r²SCAN+rVV10 structures that the learned potential PET-MAD searched, at 0 K with static nuclei. One-shot HSE06 is HSE06's energy and levels on r²SCAN+rVV10's orbitals, without self-consistency. It hasn't been checked against measurements. A search with twice the effort, from another seed, found a lower form, by over 0.02 J/m², in 3 of 34 films with an ending or moved ions that keep their phase. The largest gain was 0.09 J/m², or 8% of their mean surface energy. The records give the forms so found, but a film with no such start may have missed as much. With hydrogen on the faces, the levels depend on which of several nearly tied arrangements is lowest. In 33 of our first 94 watered films with several forms, those within 0.1 eV of each other differed by over 0.5 eV in the vacuum's step, and by up to 1.9 eV, or 30% of an ionisation energy."], "members": [{"member": "AlN", "note": "Its faces have over 11 μC/cm² of uncancelled charge. The bare film that its change counts from is only metastable, 0.69 J/m² over one that has left the phase, in r²SCAN+rVV10.", "r²SCAN+rVV10": 77.0}, {"member": "GaN", "note": "Its faces have over 11 μC/cm² of uncancelled charge. The gap of the film is closed in r²SCAN+rVV10, so electrons may have moved between its faces or into empty states. Its k-mesh is then too coarse, so its energies and the vacuum's step are unsure, and no band edge is given.", "r²SCAN+rVV10": 85.0}, {"member": "ZnO", "note": "The bare film that its change counts from is only metastable, 0.14 J/m² over one that has left the phase, in r²SCAN+rVV10.", "r²SCAN+rVV10": 103.0}]}]}